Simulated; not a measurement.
{"formula": "CsPd(SO4)2", "space_group": "P-1", "property": "effective masses", "method": {"name": "r²SCAN without spin–orbit coupling or phonons, as the bare bands' conductivity masses, averaged over each edge's carriers at 300 K", "program": "The DFT code and BoltzTraP2 26.3.1"}, "notes": ["A carrier's mass is the harmonic mean over directions.", "The distance to the next band is the least at one k-point, among the states within 0.1 eV of the edge.", "A density-of-states mass is that of one band with both spins which would hold as many carriers.", "The moments are held in their order, which a real crystal may have lost at 300 K. Another order, even of nearly the same energy, can halve or double a heavy mass.", "Values are capped at 50 mₑ. A heavier mass is only rough, and the interpolation's noise can make it far too light.", "Coordinates of k are in the reciprocal axes of the conventional cell.", "The remaining notes are on the crystal's structure and ground state.", "r²SCAN can choose the wrong magnetic order, or give one to a crystal that really has none."], "caution": "Some of these results are doubtful; see the notes after them.", "values": {"electron_mass_mₑ": 5.1, "electron_masses_by_direction_mₑ": {"at 4° from a": 2.0, "at 29° from [1−1−1]": 17, "at 10° from [01−1]": 30}, "electron_density_of_states_mass_mₑ": 5.2, "effective_density_of_conduction_states_at_300_K_per_cm3": 3e+20, "conduction_bottom_at": "near k = (0.24, 0.21, −0.37)", "distance_to_the_next_conduction_band_of_its_spin_eV": 2.23, "distance_to_the_conduction_bottom_of_the_other_spin_eV": 2.19, "hole_mass_mₑ": 7.1, "hole_masses_by_direction_mₑ": {"at 2° from a": 2.6, "at 2° from c": 46, "at 3° from the normal to the ac plane": "over 50"}, "hole_density_of_states_mass_mₑ": 9.3, "effective_density_of_valence_states_at_300_K_per_cm3": 7.1e+20, "valence_top_at": "near k = (0.36, −0.16, 0.3)", "distance_to_the_next_valence_band_of_its_spin_eV": 0.22, "distance_to_the_valence_top_of_the_other_spin_eV": 0.07}, "structure": {"cell": {"a": 4.225, "b": 5.166, "c": 9.198, "alpha": 77.67, "beta": 89.74, "gamma": 75.53}, "sites": [["Cs", "1a", 0, 0, 0], ["Pd", "1g", 0, 0.5, 0.5], ["S", "2i", 0.4599, 0.6268, 0.7246], ["O", "2i", 0.2165, 0.7293, 0.5903], ["O", "2i", 0.2418, 0.5746, 0.3193], ["O", "2i", 0.3302, 0.4687, 0.8487], ["O", "2i", 0.4515, 0.1355, 0.2474]], "relaxed_in": "r²SCAN", "starting_structure": "a calculated one from the Alexandria database"}, "ground_state": {"method": "r²SCAN", "program": "dft", "energy_above_hull_meV_per_atom": 33, "magnetic_order": "ferromagnetic", "kind_of_order_is_decided_in_this_method": false}, "notes_on_the_results": {"notes": ["Holes, whose edge lies at a point near k = (0.36, −0.16, 0.3): 2.57 mₑ at 2° from a, 46.0 at 2° from c and 83 at 3° from the normal to the ac plane, with a harmonic mean of 7.09. Their density-of-states mass, that of one band with both spins which would hold as many carriers as all their valleys do, is 9.31 mₑ. At the edge's own wavevector, the next band of its spin lies 0.48 eV lower. Among the states within 0.1 eV of the edge, that vertical distance falls to about 0.22 eV. The other spin's edge lies about 0.07 eV lower.", "HSE06 puts the conduction bottom near k = (0.4, 0.25, −0.4), so the electrons' masses may differ from these.", "HSE06 puts the valence top at zone-boundary point k = (0.5, 0, −0.5), so the holes' masses may differ from these.", "The gap of these bands, 0.18 eV, is well under HSE06's, 1.25, but HSE06 can overstate the gaps of such compounds, so either may be the nearer.", "The real crystal may be a metal, without these band edges.", "The remaining notes are on the crystal's structure and ground state.", "The crystal lies 33 meV per atom above another structure of this formula, one from Alexandria in space group C2/m.", "The magnetic order is undecided, since the lowest states are too close to rank with confidence.", "Without a U, the gap in r²SCAN of a compound with moments on an open d shell can be several times too narrow."], "on_the_method": {"known_error": "We have no test on magnets or on bands as narrow as its electrons' and holes', whose masses depend strongly on the functional, and whose real carriers often hop as small polarons."}}, "run_times": {"this_property": ["r²SCAN single point with band energies, 6 runs (12 atoms, 216 k-points, spin-polarised): from 19 s (bands at 2 k-points) to 44 s (bands at 320 k-points) on 16 vCPUs (Intel Xeon), summing to 2.9 min.", "BoltzTraP2, band interpolation and Boltzmann transport (12 atoms, 5 bands, 664 irreducible k-points): 10 s on 4 vCPUs (AMD EPYC).", "Together these used 47 vCPU-minutes."]}}